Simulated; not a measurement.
{"material": "amorphous SiO₂/largely crystalline HfO₂ with an oxide layer of 75% Nb and 25% Ba", "family": "dipole layers between amorphous silica and largely crystalline hafnia", "design": {"dopant": "Nb", "codopant": "Ba", "share": 25}, "added_cations_1e14_per_cm2": {"Ba": 1.81, "Nb": 5.44}, "method": "Learned potentials made this structure. NEP89 quenched the two films, and PET-MAD relaxed them, and then, with every mass set to 25 u, melted the middle of the stack at 5000 K, held it at 3200 K for 4.5 ps, cooled it to 1400 K in 9 ps and then to 100 K, and relaxed it. r²SCAN at 500 eV (PAW, Γ point, dipole correction) then relaxed it for up to 12 steps, towards 0.12 eV/Å. Atoms tagged 0 stayed where the potentials put them, and those tagged 2 moved as one body. The undoped stacks' and crystalline oxides' values were calculated beforehand in the DFT code, with the same PAW files. A threshold shift is the vacuum step of a blank, which is the same stack with a layer of HfO₂, less this stack's.", "check_against_measurements": "This method missed its check: for six elements, differences between mean shifts were 0.32 V off, where 0.25 was allowed and predicting no change gives 0.44. That supports a large change's direction, and not its size. The other quantities are unchecked. No measured shift was compared for Ba. No measured shift was compared for Nb.", "limits": "There is no silicon channel, gate metal or fixed charge, and the layer was put at the interface by hand. The potentials have no explicit long-range electrostatics. PET-MAD's energies favour large dipoles more than r²SCAN's do, so it probably exaggerates differences between layers. The slab's free faces can set its gap. The melt's height is fixed by an assumed volume for each oxide, which the added thickness mostly repeats.", "note": "This is one small glass. Its step scatters from glass to glass by 0.6 to 1.2 V, depending on the layer, so only the mean of many is a prediction. A state's shares are as the DFT code divides it among the atoms, and another division would give other shares.", "zero_of_the_shifts": "The blank only adds HfO₂ to HfO₂, which should shift nothing, yet its vacuum step lies 0.26 ± 0.05 V from that of the stack with no layer, for an unknown cause. So the zero of these shifts is unsure by about that much, and those from the blank were mostly more negative than the measured ones.", "threshold_shift_of_all_cells_V": {"mean": -0.672, "standard_error": 0.066, "cells": 127, "mean_from_the_stack_with_no_layer": -0.406}, "r2SCAN": {"vacuum_step_hafnia_less_silica_eV": -1.227, "slab_gap_eV": 3.282, "highest_filled_state_shares": {"O": 0.95, "Si": 0.0, "Hf": 0.04, "Nb": 0.01, "Ba": 0.0}, "lowest_empty_state_shares": {"O": 0.31, "Si": 0.0, "Hf": 0.05, "Nb": 0.64, "Ba": 0.0}, "threshold_shift_V": -0.344, "largest_force_left_eV_per_angstrom": 0.086, "dopants": {"Ba": {"effective_coordination_number": 5.82, "oxygen_bond_angstrom": 2.751, "share_of_its_oxygens_on_Si": 0.25, "share_of_its_oxygens_on_Hf": 0.5}, "Nb": {"effective_coordination_number": 4.91, "oxygen_bond_angstrom": 1.936, "share_of_its_oxygens_on_Si": 0.04, "share_of_its_oxygens_on_Hf": 0.81}}, "Si_O_Si_bridges": 46, "oxygens_on_one_Si": 4, "O_O_bonds": 0}, "structure_from_the_learned_potentials": {"cell_angstrom": [10.5, 10.5, 30.0], "elements": "O Si Si O O Si Si O O Si O O O O O O Si Si O O O O O Si O O O O O Si O O Si Si Si O O O O O Si O Si O O Si O Si O O O O O O Si Si Si O Si O Si O O O O O Si Si Si O O O O O O O Hf O O Hf Hf O Hf O Hf O O Hf O O O Hf O O Hf O Hf O O Hf O O O O Hf O O O Hf Hf O O O Hf O Hf O Hf O O O Hf O Hf O Hf O O O Hf O O Hf O O Hf O Hf O O O Hf O O O O O O O O Nb Nb O Nb Ba O Nb O O O O Nb O O Nb O Ba O O", "tags": "0111011010010010000011001111000001011000110100110100011000110100110110001221211212112121121222211112112222122112222121112112211212111221221121221111111111111111111111111", "positions_angstrom": [[3.617, 1.126, 7.564], [1.346, 1.075, 10.95], [7.798, 0.518, 12.209], [8.326, 0.839, 10.691], [2.63, 7.328, 5.737], [7.153, 5.692, 11.804], [3.327, 1.274, 12.948], [6.095, 4.151, 5.974], [9.688, 8.445, 13.254], [1.507, 3.139, 6.36], [9.418, 0.23, 6.191], [10.104, 7.75, 10.862], [2.141, 4.634, 6.121], [0.182, 6.115, 6.183], [6.006, 2.854, 10.34], [10.441, 2.784, 6.028], [6.279, 2.517, 6.164], [1.749, 6.162, 6.513], [7.219, 9.412, 7.043], [8.988, 1.961, 8.114], [2.289, 8.549, 10.171], [8.612, 0.725, 13.604], [2.459, 2.173, 5.463], [8.832, 9.543, 7.144], [6.496, 4.292, 12.412], [4.454, 8.087, 11.433], [5.317, 6.596, 16.303], [1.811, 8.156, 12.583], [9.32, 8.074, 6.747], [2.61, 7.685, 8.833], [4.846, 8.746, 6.504], [6.202, 2.205, 7.763], [6.778, 5.261, 6.965], [8.013, 8.317, 13.286], [9.443, 6.507, 7.119], [0.132, 1.583, 10.027], [6.548, 1.519, 12.46], [1.699, 2.822, 7.955], [9.465, 6.393, 8.75], [7.808, 2.2, 5.713], [0.292, 8.628, 12.021], [6.067, 6.256, 10.746], [3.26, 8.761, 6.28], [0.645, 5.353, 10.832], [5.09, 1.649, 5.448], [9.194, 1.832, 6.489], [2.65, 1.461, 9.982], [3.014, 8.812, 11.624], [9.324, 9.931, 8.642], [8.56, 5.49, 11.055], [3.969, 6.852, 9.146], [2.619, 8.9, 7.758], [6.53, 4.688, 8.464], [0.661, 10.153, 11.51], [5.825, 2.857, 11.942], [3.077, 2.262, 8.591], [6.088, 8.315, 7.41], [6.265, 6.781, 6.92], [9.894, 6.184, 10.334], [1.82, 1.809, 12.381], [3.602, 1.123, 5.933], [4.279, 2.546, 12.422], [8.343, 5.433, 6.62], [1.749, 6.509, 8.121], [7.424, 9.412, 12.224], [7.439, 6.827, 12.961], [5.746, 3.326, 8.841], [9.289, 0.928, 9.369], [5.162, 7.408, 10.108], [5.972, 8.356, 9.043], [3.092, 10.142, 5.43], [4.138, 3.494, 8.691], [7.951, 6.798, 16.987], [0.282, 7.965, 22.546], [0.331, 9.716, 24.501], [3.228, 2.395, 17.368], [1.697, 9.715, 23.026], [0.659, 2.536, 16.721], [6.841, 4.405, 18.859], [6.946, 2.708, 23.045], [8.027, 9.784, 19.166], [5.534, 0.963, 22.556], [8.099, 0.363, 15.537], [9.389, 9.812, 20.745], [9.537, 4.459, 24.137], [10.12, 10.228, 15.851], [8.389, 9.712, 24.566], [7.986, 6.21, 19.015], [9.613, 4.894, 18.284], [8.057, 4.458, 22.758], [4.154, 2.632, 20.255], [6.945, 6.209, 23.044], [3.132, 9.713, 24.561], [8.391, 6.212, 24.566], [1.696, 2.714, 23.024], [6.698, 9.685, 20.797], [5.282, 7.978, 20.443], [4.01, 4.676, 18.767], [8.721, 1.906, 16.674], [6.949, 9.71, 23.04], [1.451, 9.701, 20.844], [4.147, 6.188, 20.677], [5.575, 2.708, 24.517], [5.53, 4.458, 22.558], [1.695, 6.215, 23.026], [2.812, 7.965, 22.742], [6.956, 1.129, 18.913], [8.06, 7.96, 22.753], [9.536, 7.961, 24.136], [5.484, 4.42, 20.39], [6.536, 7.997, 18.746], [5.531, 7.954, 22.558], [8.39, 2.708, 24.57], [9.538, 0.961, 24.135], [5.576, 6.206, 24.517], [0.009, 7.997, 20.452], [0.28, 4.463, 22.545], [5.483, 0.955, 20.348], [1.373, 7.962, 18.92], [4.35, 0.423, 18.562], [0.333, 2.714, 24.502], [2.78, 9.685, 19.222], [6.5, 2.724, 20.998], [4.279, 4.462, 24.138], [5.575, 9.71, 24.507], [0.01, 4.359, 20.408], [9.505, 2.682, 20.208], [2.814, 0.962, 22.74], [9.887, 0.282, 18.547], [4.279, 7.961, 24.138], [1.46, 6.276, 20.832], [6.687, 6.236, 20.767], [0.092, 1.032, 20.466], [2.81, 4.467, 22.742], [0.332, 6.212, 24.503], [6.872, 2.768, 17.395], [0.285, 0.968, 22.544], [4.28, 0.961, 24.137], [9.139, 8.006, 18.95], [1.465, 2.74, 20.935], [8.062, 0.96, 22.75], [4.242, 0.616, 16.444], [3.133, 2.713, 24.553], [3.133, 6.215, 24.558], [5.07, 9.292, 16.374], [7.901, 4.125, 16.286], [3.836, 7.92, 18.96], [7.759, 9.605, 17.124], [9.4, 6.094, 20.547], [4.173, 9.729, 20.73], [6.55, 8.048, 16.61], [0.551, 0.713, 17.111], [1.665, 1.136, 19.062], [4.104, 5.145, 16.502], [0.119, 7.49, 16.558], [7.521, 8.729, 14.803], [2.739, 6.284, 19.284], [1.565, 4.432, 19.055], [3.501, 1.029, 14.526], [2.202, 10.208, 17.044], [6.212, 1.233, 16.09], [2.712, 2.876, 19.044], [3.318, 4.909, 14.933], [10.445, 5.001, 15.396], [9.69, 3.92, 16.632], [5.288, 3.687, 16.639], [1.516, 4.64, 13.023], [2.577, 6.141, 17.34], [3.399, 10.325, 12.122]]}, "structure_after_r2SCAN": {"cell_angstrom": [10.5, 10.5, 30.0], "elements": "O Si Si O O Si Si O O Si O O O O O O Si Si O O O O O Si O O O O O Si O O Si Si Si O O O O O Si O Si O O Si O Si O O O O O O Si Si Si O Si O Si O O O O O Si Si Si O O O O O O O Hf O O Hf Hf O Hf O Hf O O Hf O O O Hf O O Hf O Hf O O Hf O O O O Hf O O O Hf Hf O O O Hf O Hf O Hf O O O Hf O Hf O Hf O O O Hf O O Hf O O Hf O Hf O O O Hf O O O O O O O O Nb Nb O Nb Ba O Nb O O O O Nb O O Nb O Ba O O", "tags": "0111011010010010000011001111000001011000110100110100011000110100110110001221211212112121121222211112112222122112222121112112211212111221221121221111111111111111111111111", "positions_angstrom": [[3.617, 1.126, 7.564], [1.34, 1.066, 10.898], [7.807, 0.564, 11.988], [8.176, 0.975, 10.479], [2.63, 7.328, 5.737], [7.225, 5.692, 11.756], [3.401, 1.336, 12.746], [6.095, 4.151, 5.974], [9.787, 8.473, 13.144], [1.507, 3.139, 6.36], [9.418, 0.23, 6.191], [10.233, 7.686, 10.813], [2.141, 4.634, 6.121], [0.182, 6.115, 6.183], [6.09, 2.88, 10.314], [10.441, 2.784, 6.028], [6.279, 2.517, 6.164], [1.749, 6.162, 6.513], [7.219, 9.412, 7.043], [8.988, 1.961, 8.114], [2.332, 8.551, 10.171], [8.839, 0.859, 13.179], [2.459, 2.173, 5.463], [8.832, 9.543, 7.144], [6.583, 4.296, 12.393], [4.52, 8.081, 11.42], [5.708, 6.897, 15.774], [1.905, 8.198, 12.575], [9.32, 8.074, 6.747], [2.61, 7.685, 8.833], [4.846, 8.746, 6.504], [6.202, 2.205, 7.763], [6.778, 5.261, 6.965], [8.121, 8.39, 13.044], [9.443, 6.507, 7.119], [0.102, 1.579, 10.03], [6.518, 1.478, 12.408], [1.699, 2.822, 7.955], [9.465, 6.393, 8.75], [7.808, 2.2, 5.713], [0.401, 8.612, 11.936], [6.104, 6.224, 10.708], [3.26, 8.761, 6.28], [0.736, 5.287, 10.66], [5.09, 1.649, 5.448], [9.194, 1.832, 6.489], [2.646, 1.433, 9.945], [3.1, 8.831, 11.593], [9.324, 9.931, 8.642], [8.634, 5.462, 11.026], [3.969, 6.852, 9.146], [2.619, 8.9, 7.758], [6.53, 4.688, 8.464], [0.719, 10.13, 11.42], [5.892, 2.882, 11.9], [3.077, 2.262, 8.591], [6.088, 8.315, 7.41], [6.265, 6.781, 6.92], [9.961, 6.13, 10.286], [1.85, 1.804, 12.304], [3.602, 1.123, 5.933], [4.293, 2.64, 12.22], [8.343, 5.433, 6.62], [1.749, 6.509, 8.121], [7.562, 9.438, 11.93], [7.519, 6.897, 12.838], [5.746, 3.326, 8.841], [9.285, 0.938, 9.322], [5.192, 7.381, 10.091], [5.972, 8.356, 9.043], [3.092, 10.142, 5.43], [4.138, 3.494, 8.691], [8.358, 7.128, 16.493], [0.771, 8.347, 21.987], [0.82, 10.098, 23.942], [3.629, 2.832, 16.803], [2.185, 10.097, 22.467], [1.095, 2.886, 16.063], [7.305, 4.783, 18.303], [7.434, 3.09, 22.485], [8.505, 10.16, 18.654], [6.023, 1.345, 21.997], [8.518, 0.679, 15.157], [9.871, 10.19, 20.215], [10.026, 4.841, 23.577], [10.589, 10.588, 15.347], [8.878, 10.094, 24.007], [8.468, 6.574, 18.5], [10.069, 5.241, 17.749], [8.546, 4.84, 22.199], [4.65, 3.049, 19.722], [7.434, 6.591, 22.485], [3.621, 10.095, 24.001], [8.88, 6.594, 24.007], [2.185, 3.096, 22.464], [7.171, 10.066, 20.262], [5.732, 8.351, 19.922], [4.482, 5.057, 18.224], [9.161, 2.288, 16.156], [7.437, 10.092, 22.481], [1.922, 10.08, 20.288], [4.62, 6.558, 20.127], [6.064, 3.09, 23.958], [6.019, 4.84, 21.999], [2.184, 6.597, 22.467], [3.3, 8.347, 22.183], [7.412, 1.486, 18.373], [8.549, 8.342, 22.194], [10.024, 8.343, 23.577], [5.965, 4.799, 19.843], [6.988, 8.332, 18.272], [6.02, 8.336, 21.998], [8.879, 3.09, 24.01], [10.026, 1.343, 23.576], [6.065, 6.588, 23.958], [0.479, 8.364, 19.903], [0.769, 4.845, 21.986], [5.965, 1.35, 19.819], [1.835, 8.31, 18.377], [4.741, 0.915, 18.111], [0.821, 3.096, 23.943], [3.226, 10.046, 18.703], [6.994, 3.107, 20.437], [4.767, 4.844, 23.579], [6.064, 10.092, 23.948], [0.5, 4.736, 19.855], [9.978, 3.069, 19.677], [3.303, 1.344, 22.181], [10.336, 0.673, 18.0], [4.768, 8.343, 23.579], [1.952, 6.627, 20.271], [7.172, 6.598, 20.238], [0.548, 1.415, 19.916], [3.298, 4.849, 22.183], [0.82, 6.594, 23.944], [7.344, 3.175, 16.865], [0.774, 1.35, 21.985], [4.769, 1.343, 23.578], [9.598, 8.374, 18.427], [1.954, 3.124, 20.376], [8.551, 1.342, 22.19], [4.714, 0.97, 16.042], [3.622, 3.095, 23.994], [3.622, 6.597, 23.998], [5.455, 9.635, 16.077], [8.36, 4.489, 15.69], [4.295, 8.294, 18.421], [8.219, 9.901, 16.652], [9.897, 6.467, 20.012], [4.646, 10.094, 20.189], [6.887, 8.333, 16.209], [1.046, 1.083, 16.578], [2.09, 1.538, 18.507], [4.519, 5.43, 15.952], [0.559, 7.865, 15.982], [7.636, 9.008, 14.458], [3.216, 6.655, 18.722], [2.03, 4.783, 18.474], [3.683, 1.184, 14.296], [2.655, 10.521, 16.606], [6.656, 1.56, 15.634], [3.19, 3.245, 18.517], [3.769, 5.184, 14.372], [10.889, 5.367, 14.858], [10.141, 4.281, 16.09], [5.741, 3.996, 16.091], [1.847, 4.605, 12.733], [3.03, 6.483, 16.78], [3.49, 10.357, 12.006]]}, "run_times": ["melt and quench of 2 cells with the learned potential PET-MAD, 64 runs (169 atoms): 2,236 to 5,344 s each on 4 vCPUs (AMD EPYC, Intel Xeon).", "r²SCAN relaxation, 127 runs (169 atoms): 127 to 1,087 s each on 16 vCPUs (AMD EPYC, Intel Xeon).", "HSE06 single point, 4 runs (169 atoms): 777 to 958 s each on 16 vCPUs (Intel Xeon)."]}